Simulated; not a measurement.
{"material": "amorphous Nb₀.₈Si₀.₂O₂.₄ on Si", "family": "amorphous insulators on silicon, germanium and other cubic channels", "design": {"channel": "Si", "host": "Nb", "guest": "Si", "share": 0.2, "nitrogen": 0}, "what": "one periodic stack of amorphous Nb₀.₈Si₀.₂O₂.₄ and Si(001), with two interfaces", "formula": "Nb28O100Si95", "method": "A stack is periodic, with two abrupt interfaces on Si(001), and has no native oxide, interlayer, hydrogen or fixed charge. The insulator has just enough extra anions to take the electrons of the faces' cut bonds. The insulator was melted and quenched between the faces by the learned potential PET-MAD, with every mass set to 25 u, under restraints that keep the channel whole, its back bonds free of anions, the anions apart and the film unpolarised. Then r²SCAN relaxed it for up to about eight steps at one k-point, with the channel's inner planes held, and lined up the two sides by the potentials at their atoms. The insulator's edges are medians over 6 cells of the glass alone, which PET-MAD quenched and r²SCAN relaxed. They are from PBE0 with 1/ε∞ of exact exchange, in one snapshot of PET-MAD's zero-point and 300 K vibrations. The channel's edges are HSE06's at r²SCAN's lattice, with the valence edge raised as spin–orbit coupling raises r²SCAN's. The code is our DFT code, but for the channel's lattice and spin–orbit shift and the glass's ε∞, which are VASP's.", "check_against_measurements": {"summary": "This method failed its check, against internal photoemission from one group on 12 channels and photoemission from seven groups on silicon. Between channels, a change in the insulator's conduction edge over the channel's valence edge was 0.68 eV off (root mean square), where 0.5 was allowed and predicting no change gives 0.70. A change of insulator was 0.69 eV off for electrons, against 0.64, and 0.87 for holes, against 0.92. Without silica, both were about twice as far off as predicting no change. Against internal photoemission, the conduction edges of insulators other than silica lay 0.5 eV too low on silicon, on average, and 0.5 eV too high on germanium. Barriers for holes were 0.7 eV too high on average, and Al₂O₃'s and HfO₂'s on silicon 0.9 to 2.3 eV too high. Nine of the alloy channels weren't compared, SiGe among them. The channel's gap, which the barrier for electrons subtracts, is unchecked, as are the density, the permittivity and the bonds.", "properties": {}}, "caveats": ["The potential feels no long-range field, and it sets where the ions near the interface end up, and so the interface's dipole. Melting eight pairs again in r²SCAN moved their mean barriers by up to 0.7 eV, and the standard errors leave that out.", "A stack has a gap if r²SCAN gives it over 0.3 eV at its one k-point. The others are averaged in, and the mean is unsound if they are the majority.", "By our own rule, a cell is partly crystallised if its cations' strongest Bragg peak is over half a perfect crystal's. Glassy ones have 0.15 to 0.4 of it, and some lie between.", "The hybrid's gaps of these glasses can miss those of real films by about 2 eV either way. Silica's is 9.9 eV against a measured 8.9 (Afanas'ev and Stesmans, 2000)."], "this_stack": {"electron_barrier_ev": null, "hole_barrier_ev": null, "r2scan_gap_at_one_k_point_ev": 0.071}, "mean_of_all_stacks": {"electron_barrier_ev": null, "hole_barrier_ev": null, "percent_with_a_gap": 10.0}, "partly_crystallised": false, "strongest_bragg_peak_of_the_cations": 0.196, "mean_atom_of_the_channel_faces": {"bonds_to_insulator_anions": 2.062, "bonds_to_insulator_cations": 0.062, "bonds_along_the_face": 0.0, "share_with_under_four_bonds": 0.0}, "largest_force_left_ev_angstrom": 0.078, "quench_ps": 13.8, "structure_from_learned_potential": {"lattice_angstrom": [[10.88, 0.0, 0.0], [0.0, 10.88, 0.0], [0.0, 0.0, 35.303]], "sites_fractional": [["Si", 0.9784, 0.9846, 0.3868], ["Si", 0.29, 0.2616, 0.3837], ["Si", 0.9758, 0.4775, 0.3854], ["Si", 0.2768, 0.7725, 0.3796], ["Si", 0.4798, 0.9859, 0.3763], ["Si", 0.7642, 0.2707, 0.3882], ["Si", 0.4822, 0.4806, 0.3852], ["Si", 0.7778, 0.7722, 0.3893], ["Si", 0.1277, 0.3685, 0.3505], ["Si", 0.3781, 0.1289, 0.3396], ["Si", 0.1206, 0.8776, 0.3472], ["Si", 0.3769, 0.6196, 0.3453], ["Si", 0.6266, 0.3762, 0.3475], ["Si", 0.8696, 0.1251, 0.3489], ["Si", 0.635, 0.8721, 0.3477], ["Si", 0.8755, 0.6268, 0.348], ["Si", 0.0008, 0.2476, 0.3101], ["Si", 0.2444, 0.9997, 0.307], ["Si", 0.0002, 0.7491, 0.3086], ["Si", 0.2458, 0.4962, 0.309], ["Si", 0.5075, 0.2555, 0.3063], ["Si", 0.7502, 0.0016, 0.3085], ["Si", 0.5046, 0.7486, 0.3087], ["Si", 0.7498, 0.5031, 0.3089], ["Si", 0.125, 0.125, 0.2697], ["Si", 0.375, 0.375, 0.2697], ["Si", 0.125, 0.625, 0.2697], ["Si", 0.375, 0.875, 0.2697], ["Si", 0.625, 0.125, 0.2697], ["Si", 0.875, 0.375, 0.2697], ["Si", 0.625, 0.625, 0.2697], ["Si", 0.875, 0.875, 0.2697], ["Si", 0.0, 0.0, 0.2311], ["Si", 0.25, 0.25, 0.2311], ["Si", 0.0, 0.5, 0.2311], ["Si", 0.25, 0.75, 0.2311], ["Si", 0.5, 0.0, 0.2311], ["Si", 0.75, 0.25, 0.2311], ["Si", 0.5, 0.5, 0.2311], ["Si", 0.75, 0.75, 0.2311], ["Si", 0.125, 0.375, 0.1926], ["Si", 0.375, 0.125, 0.1926], ["Si", 0.125, 0.875, 0.1926], ["Si", 0.375, 0.625, 0.1926], ["Si", 0.625, 0.375, 0.1926], ["Si", 0.875, 0.125, 0.1926], ["Si", 0.625, 0.875, 0.1926], ["Si", 0.875, 0.625, 0.1926], ["Si", 0.0, 0.25, 0.1541], ["Si", 0.25, 0.0, 0.1541], ["Si", 0.0, 0.75, 0.1541], ["Si", 0.25, 0.5, 0.1541], ["Si", 0.5, 0.25, 0.1541], ["Si", 0.75, 0.0, 0.1541], ["Si", 0.5, 0.75, 0.1541], ["Si", 0.75, 0.5, 0.1541], ["Si", 0.125, 0.125, 0.1156], ["Si", 0.375, 0.375, 0.1156], ["Si", 0.125, 0.625, 0.1156], ["Si", 0.375, 0.875, 0.1156], ["Si", 0.625, 0.125, 0.1156], ["Si", 0.875, 0.375, 0.1156], ["Si", 0.625, 0.625, 0.1156], ["Si", 0.875, 0.875, 0.1156], ["Si", 0.9961, 0.0005, 0.0756], ["Si", 0.2487, 0.2542, 0.0762], ["Si", 0.9982, 0.4998, 0.0776], ["Si", 0.2459, 0.7543, 0.0766], ["Si", 0.4959, 0.0011, 0.0773], ["Si", 0.7511, 0.2513, 0.0765], ["Si", 0.4951, 0.4996, 0.0768], ["Si", 0.7513, 0.7536, 0.0779], ["Si", 0.1251, 0.3825, 0.0385], ["Si", 0.3689, 0.1222, 0.038], ["Si", 0.1192, 0.8747, 0.0361], ["Si", 0.3656, 0.6243, 0.0391], ["Si", 0.6205, 0.3722, 0.0387], ["Si", 0.876, 0.1306, 0.0361], ["Si", 0.6253, 0.8777, 0.0403], ["Si", 0.8757, 0.6286, 0.0399], ["Si", 0.0207, 0.2431, 0.998], ["Si", 0.2181, 0.026, 0.9988], ["Si", 0.0194, 0.7218, 0.9981], ["Si", 0.2404, 0.5333, 0.99], ["Si", 0.5207, 0.2191, 0.0015], ["Si", 0.7286, 0.0191, 0.0006], ["Si", 0.513, 0.7369, 0.0041], ["Si", 0.7215, 0.53, 0.0058], ["O", 0.2815, 0.5343, 0.7], ["O", 0.2693, 0.1726, 0.4215], ["O", 0.4893, 0.3706, 0.6303], ["O", 0.468, 0.8081, 0.9668], ["O", 0.0906, 0.3338, 0.4564], ["O", 0.88, 0.8785, 0.4008], ["Nb", 0.9136, 0.3157, 0.6061], ["O", 0.3637, 0.8578, 0.5938], ["O", 0.081, 0.8409, 0.8229], ["O", 0.0942, 0.3905, 0.8948], ["O", 0.1586, 0.389, 0.8153], ["O", 0.4628, 0.2678, 0.9617], ["O", 0.7065, 0.2278, 0.429], ["O", 0.6097, 0.8086, 0.8436], ["O", 0.355, 0.1655, 0.6505], ["O", 0.1052, 0.4698, 0.7466], ["O", 0.0996, 0.8092, 0.6956], ["O", 0.2436, 0.2944, 0.7146], ["O", 0.4988, 0.0609, 0.4156], ["Si", 0.8914, 0.2351, 0.5169], ["O", 0.9005, 0.2171, 0.5634], ["Nb", 0.1089, 0.1686, 0.4605], ["O", 0.6136, 0.629, 0.9933], ["O", 0.4603, 0.7354, 0.7205], ["O", 0.6267, 0.6565, 0.5054], ["O", 0.9783, 0.2202, 0.771], ["O", 0.3685, 0.5375, 0.8454], ["O", 0.7541, 0.109, 0.7575], ["O", 0.778, 0.4962, 0.9645], ["O", 0.5464, 0.5433, 0.4216], ["Nb", 0.8408, 0.8434, 0.9249], ["O", 0.5323, 0.5681, 0.6717], ["Nb", 0.0099, 0.9511, 0.6844], ["O", 0.0318, 0.5684, 0.6741], ["Si", 0.0217, 0.5981, 0.5674], ["Nb", 0.3703, 0.874, 0.9248], ["O", 0.3339, 0.57, 0.9534], ["Nb", 0.392, 0.0831, 0.459], ["O", 0.1702, 0.6177, 0.5707], ["O", 0.7434, 0.2857, 0.625], ["Nb", 0.6728, 0.5729, 0.4607], ["Nb", 0.8192, 0.7748, 0.615], ["O", 0.9598, 0.7094, 0.5904], ["O", 0.9422, 0.3704, 0.5096], ["Nb", 0.9883, 0.3743, 0.7927], ["O", 0.4779, 0.6226, 0.5637], ["Si", 0.2435, 0.4304, 0.7336], ["O", 0.7523, 0.2121, 0.5031], ["Nb", 0.3712, 0.6502, 0.7575], ["O", 0.1629, 0.5907, 0.4819], ["O", 0.6962, 0.6277, 0.7313], ["O", 0.4538, 0.9866, 0.9035], ["Nb", 0.5393, 0.9125, 0.6023], ["O", 0.8486, 0.0553, 0.6844], ["O", 0.6258, 0.1206, 0.9883], ["O", 0.3793, 0.8794, 0.3851], ["Nb", 0.0756, 0.6432, 0.7149], ["O", 0.9688, 0.4679, 0.5887], ["O", 0.8939, 0.7416, 0.874], ["O", 0.6362, 0.5738, 0.8649], ["O", 0.7882, 0.9533, 0.8776], ["O", 0.6322, 0.4033, 0.4755], ["Nb", 0.6076, 0.7096, 0.6905], ["O", 0.312, 0.7596, 0.5221], ["Nb", 0.011, 0.501, 0.4778], ["O", 0.0358, 0.2553, 0.6345], ["Si", 0.8117, 0.6079, 0.7599], ["Nb", 0.3748, 0.5006, 0.6524], ["O", 0.7804, 0.669, 0.8006], ["O", 0.9026, 0.1632, 0.8964], ["O", 0.9562, 0.7717, 0.9582], ["Si", 0.6037, 0.6943, 0.5496], ["O", 0.7219, 0.9126, 0.6044], ["O", 0.9833, 0.1383, 0.4966], ["Nb", 0.2144, 0.2291, 0.6641], ["O", 0.548, 0.4734, 0.9289], ["O", 0.2459, 0.3842, 0.6408], ["O", 0.8571, 0.4683, 0.7694], ["O", 0.2681, 0.9649, 0.9605], ["Nb", 0.9437, 0.3289, 0.9049], ["O", 0.5432, 0.0919, 0.6038], ["Nb", 0.0833, 0.7851, 0.8683], ["O", 0.9774, 0.5965, 0.5243], ["O", 0.8714, 0.3734, 0.3971], ["O", 0.1275, 0.611, 0.8619], ["O", 0.2479, 0.1364, 0.4899], ["O", 0.7599, 0.7042, 0.6588], ["O", 0.5661, 0.8401, 0.5534], ["O", 0.6592, 0.8904, 0.7111], ["O", 0.9656, 0.3011, 0.958], ["Nb", 0.578, 0.2284, 0.635], ["O", 0.2156, 0.7001, 0.7547], ["Nb", 0.2201, 0.7586, 0.4744], ["O", 0.9627, 0.0664, 0.8324], ["O", 0.4399, 0.7243, 0.8953], ["Nb", 0.7052, 0.0494, 0.7097], ["O", 0.359, 0.9252, 0.4672], ["O", 0.3327, 0.6282, 0.6252], ["O", 0.9401, 0.8855, 0.6412], ["Nb", 0.3246, 0.7065, 0.5713], ["O", 0.5963, 0.1629, 0.6839], ["O", 0.5265, 0.177, 0.4805], ["O", 0.7176, 0.6757, 0.5782], ["O", 0.3849, 0.3707, 0.3975], ["O", 0.117, 0.132, 0.9872], ["O", 0.9987, 0.9358, 0.8991], ["Nb", 0.2165, 0.4653, 0.858], ["Nb", 0.3839, 0.4041, 0.9392], ["O", 0.2278, 0.8357, 0.8917], ["O", 0.9838, 0.974, 0.742], ["Nb", 0.7723, 0.801, 0.8351], ["Si", 0.9159, 0.0349, 0.8744], ["O", 0.4417, 0.713, 0.8006], ["O", 0.3521, 0.4703, 0.7629], ["O", 0.2431, 0.7272, 0.4216], ["O", 0.0391, 0.0657, 0.421], ["O", 0.7802, 0.9553, 0.961], ["O", 0.8161, 0.4409, 0.897], ["O", 0.7189, 0.7102, 0.4268], ["O", 0.0952, 0.8527, 0.479], ["O", 0.1169, 0.6174, 0.9834], ["O", 0.5424, 0.8228, 0.6464], ["O", 0.2493, 0.3852, 0.9762], ["Nb", 0.4952, 0.6628, 0.852], ["Nb", 0.6949, 0.5462, 0.9178], ["O", 0.9316, 0.346, 0.839], ["O", 0.1224, 0.0718, 0.6741], ["O", 0.8358, 0.5393, 0.4661], ["O", 0.9304, 0.6775, 0.7421], ["O", 0.8074, 0.9193, 0.7996], ["Si", 0.6517, 0.2563, 0.4716], ["Nb", 0.9071, 0.0548, 0.7802], ["O", 0.3226, 0.3636, 0.8929], ["O", 0.0237, 0.5415, 0.4238], ["O", 0.7191, 0.7225, 0.9254]]}, "structure_after_r2scan": {"lattice_angstrom": [[10.88, 0.0, 0.0], [0.0, 10.88, 0.0], [0.0, 0.0, 35.303]], "sites_fractional": [["Si", 0.9794, 0.9847, 0.3861], ["Si", 0.2923, 0.2617, 0.3835], ["Si", 0.9773, 0.4757, 0.3851], ["Si", 0.277, 0.7729, 0.3791], ["Si", 0.4803, 0.9846, 0.3762], ["Si", 0.7659, 0.2705, 0.3877], ["Si", 0.4825, 0.4807, 0.3848], ["Si", 0.781, 0.7721, 0.3886], ["Si", 0.1285, 0.367, 0.3506], ["Si", 0.3795, 0.1284, 0.3396], ["Si", 0.1213, 0.8778, 0.3471], ["Si", 0.377, 0.6198, 0.3453], ["Si", 0.6273, 0.376, 0.3477], ["Si", 0.8699, 0.1248, 0.3486], ["Si", 0.6361, 0.8713, 0.348], ["Si", 0.8775, 0.6258, 0.348], ["Si", 0.0009, 0.2477, 0.3098], ["Si", 0.2452, 0.9998, 0.3069], ["Si", 0.0007, 0.7495, 0.3084], ["Si", 0.2462, 0.4959, 0.309], ["Si", 0.5078, 0.2558, 0.3062], ["Si", 0.75, 0.0012, 0.3083], ["Si", 0.5047, 0.749, 0.3087], ["Si", 0.7502, 0.503, 0.3088], ["Si", 0.125, 0.125, 0.2697], ["Si", 0.375, 0.375, 0.2697], ["Si", 0.125, 0.625, 0.2697], ["Si", 0.375, 0.875, 0.2697], ["Si", 0.625, 0.125, 0.2697], ["Si", 0.875, 0.375, 0.2697], ["Si", 0.625, 0.625, 0.2697], ["Si", 0.875, 0.875, 0.2697], ["Si", 0.0, 0.0, 0.2311], ["Si", 0.25, 0.25, 0.2311], ["Si", 0.0, 0.5, 0.2311], ["Si", 0.25, 0.75, 0.2311], ["Si", 0.5, 0.0, 0.2311], ["Si", 0.75, 0.25, 0.2311], ["Si", 0.5, 0.5, 0.2311], ["Si", 0.75, 0.75, 0.2311], ["Si", 0.125, 0.375, 0.1926], ["Si", 0.375, 0.125, 0.1926], ["Si", 0.125, 0.875, 0.1926], ["Si", 0.375, 0.625, 0.1926], ["Si", 0.625, 0.375, 0.1926], ["Si", 0.875, 0.125, 0.1926], ["Si", 0.625, 0.875, 0.1926], ["Si", 0.875, 0.625, 0.1926], ["Si", 0.0, 0.25, 0.1541], ["Si", 0.25, 0.0, 0.1541], ["Si", 0.0, 0.75, 0.1541], ["Si", 0.25, 0.5, 0.1541], ["Si", 0.5, 0.25, 0.1541], ["Si", 0.75, 0.0, 0.1541], ["Si", 0.5, 0.75, 0.1541], ["Si", 0.75, 0.5, 0.1541], ["Si", 0.125, 0.125, 0.1156], ["Si", 0.375, 0.375, 0.1156], ["Si", 0.125, 0.625, 0.1156], ["Si", 0.375, 0.875, 0.1156], ["Si", 0.625, 0.125, 0.1156], ["Si", 0.875, 0.375, 0.1156], ["Si", 0.625, 0.625, 0.1156], ["Si", 0.875, 0.875, 0.1156], ["Si", 0.9973, 0.9995, 0.0758], ["Si", 0.247, 0.2556, 0.0766], ["Si", 0.998, 0.4992, 0.0777], ["Si", 0.2477, 0.753, 0.0769], ["Si", 0.4962, 0.0016, 0.0774], ["Si", 0.753, 0.2497, 0.0773], ["Si", 0.4954, 0.5009, 0.0774], ["Si", 0.7522, 0.753, 0.0778], ["Si", 0.1258, 0.3861, 0.038], ["Si", 0.3702, 0.1268, 0.0385], ["Si", 0.1227, 0.8751, 0.0362], ["Si", 0.3679, 0.6249, 0.0391], ["Si", 0.6235, 0.373, 0.0405], ["Si", 0.8776, 0.1304, 0.0364], ["Si", 0.6252, 0.8769, 0.0406], ["Si", 0.8778, 0.6284, 0.0393], ["Si", 0.0223, 0.2426, 0.9991], ["Si", 0.2212, 0.0294, 0.0], ["Si", 0.0266, 0.7197, 0.9986], ["Si", 0.238, 0.5204, 0.9945], ["Si", 0.5259, 0.223, 0.0032], ["Si", 0.7288, 0.0196, 0.0024], ["Si", 0.5145, 0.7352, 0.0047], ["Si", 0.7214, 0.5286, 0.0064], ["O", 0.2748, 0.5222, 0.6983], ["O", 0.2721, 0.1733, 0.4217], ["O", 0.4944, 0.3544, 0.6315], ["O", 0.4753, 0.8078, 0.9666], ["O", 0.0925, 0.3337, 0.4569], ["O", 0.8819, 0.8787, 0.401], ["Nb", 0.9155, 0.305, 0.6065], ["O", 0.3655, 0.8419, 0.5959], ["O", 0.0963, 0.8362, 0.827], ["O", 0.0918, 0.3765, 0.8912], ["O", 0.1541, 0.3938, 0.815], ["O", 0.476, 0.2824, 0.9634], ["O", 0.7083, 0.2248, 0.4285], ["O", 0.6105, 0.8129, 0.8387], ["O", 0.3674, 0.1517, 0.6541], ["O", 0.1069, 0.4556, 0.7445], ["O", 0.1149, 0.7899, 0.6944], ["O", 0.2492, 0.2808, 0.7145], ["O", 0.5, 0.0583, 0.4159], ["Si", 0.8937, 0.2339, 0.5164], ["O", 0.9036, 0.211, 0.5629], ["Nb", 0.1114, 0.1674, 0.4599], ["O", 0.614, 0.6265, 0.9935], ["O", 0.4622, 0.7247, 0.7218], ["O", 0.6314, 0.655, 0.5047], ["O", 0.9859, 0.1998, 0.7718], ["O", 0.377, 0.5358, 0.8446], ["O", 0.7635, 0.0797, 0.7606], ["O", 0.7721, 0.4881, 0.9645], ["O", 0.5441, 0.5458, 0.4216], ["Nb", 0.8435, 0.8433, 0.9273], ["O", 0.5282, 0.5493, 0.6758], ["Nb", 0.0215, 0.9314, 0.6859], ["O", 0.0276, 0.555, 0.6719], ["Si", 0.0214, 0.588, 0.5678], ["Nb", 0.3786, 0.8818, 0.9268], ["O", 0.3503, 0.5643, 0.9599], ["Nb", 0.3941, 0.082, 0.4586], ["O", 0.1704, 0.6069, 0.572], ["O", 0.7468, 0.2709, 0.6256], ["Nb", 0.6751, 0.5717, 0.4593], ["Nb", 0.8165, 0.7548, 0.6162], ["O", 0.9596, 0.7003, 0.5911], ["O", 0.9442, 0.3696, 0.51], ["Nb", 0.99, 0.3569, 0.7923], ["O", 0.476, 0.6127, 0.5604], ["Si", 0.246, 0.4185, 0.7324], ["O", 0.7541, 0.2126, 0.5027], ["Nb", 0.3722, 0.6411, 0.7592], ["O", 0.1606, 0.5955, 0.482], ["O", 0.6994, 0.6135, 0.7322], ["O", 0.4645, 0.9918, 0.9049], ["Nb", 0.5394, 0.8971, 0.6043], ["O", 0.8608, 0.0443, 0.6871], ["O", 0.6264, 0.1207, 0.989], ["O", 0.3789, 0.8798, 0.3859], ["Nb", 0.08, 0.624, 0.7126], ["O", 0.9702, 0.4585, 0.5894], ["O", 0.8994, 0.7339, 0.8763], ["O", 0.6622, 0.604, 0.8638], ["O", 0.7886, 0.9423, 0.8781], ["O", 0.6341, 0.4023, 0.474], ["Nb", 0.6084, 0.6937, 0.6917], ["O", 0.3052, 0.7608, 0.5233], ["Nb", 0.0128, 0.4991, 0.4771], ["O", 0.0367, 0.2424, 0.6345], ["Si", 0.8183, 0.5924, 0.7594], ["Nb", 0.3788, 0.4828, 0.6525], ["O", 0.7898, 0.6519, 0.8004], ["O", 0.895, 0.1567, 0.8971], ["O", 0.9634, 0.7703, 0.9583], ["Si", 0.6034, 0.6857, 0.5487], ["O", 0.7224, 0.8953, 0.6069], ["O", 0.9856, 0.1376, 0.496], ["Nb", 0.2218, 0.211, 0.6646], ["O", 0.5465, 0.4854, 0.9205], ["O", 0.2505, 0.363, 0.6405], ["O", 0.8612, 0.4515, 0.7676], ["O", 0.2781, 0.9746, 0.9615], ["Nb", 0.9434, 0.3212, 0.9055], ["O", 0.5463, 0.0755, 0.606], ["Nb", 0.0899, 0.784, 0.8727], ["O", 0.978, 0.5919, 0.5249], ["O", 0.8716, 0.3738, 0.3978], ["O", 0.1405, 0.6085, 0.8684], ["O", 0.2483, 0.1331, 0.4897], ["O", 0.7542, 0.6745, 0.6581], ["O", 0.567, 0.8313, 0.5547], ["O", 0.6729, 0.8719, 0.7097], ["O", 0.9667, 0.2995, 0.9582], ["Nb", 0.5837, 0.2124, 0.6366], ["O", 0.2165, 0.6859, 0.7557], ["Nb", 0.2192, 0.7627, 0.4735], ["O", 0.9644, 0.0612, 0.8337], ["O", 0.4437, 0.733, 0.8934], ["Nb", 0.7165, 0.0323, 0.711], ["O", 0.3584, 0.9237, 0.4673], ["O", 0.3441, 0.6059, 0.6231], ["O", 0.9334, 0.8602, 0.6471], ["Nb", 0.324, 0.6962, 0.5702], ["O", 0.6099, 0.1475, 0.6854], ["O", 0.5277, 0.1776, 0.4803], ["O", 0.7139, 0.6627, 0.5785], ["O", 0.3853, 0.3715, 0.3979], ["O", 0.1185, 0.1324, 0.9873], ["O", 0.0001, 0.9353, 0.9004], ["Nb", 0.2223, 0.4637, 0.8584], ["Nb", 0.3839, 0.4064, 0.9398], ["O", 0.2309, 0.8379, 0.8962], ["O", 0.0007, 0.955, 0.7423], ["Nb", 0.773, 0.7757, 0.8376], ["Si", 0.913, 0.0285, 0.8751], ["O", 0.4393, 0.7128, 0.8013], ["O", 0.3559, 0.4601, 0.7611], ["O", 0.2432, 0.7271, 0.4213], ["O", 0.0409, 0.0661, 0.4204], ["O", 0.7832, 0.9558, 0.9625], ["O", 0.8181, 0.4358, 0.8964], ["O", 0.7224, 0.709, 0.4262], ["O", 0.0939, 0.8564, 0.477], ["O", 0.1255, 0.6182, 0.9831], ["O", 0.5425, 0.8043, 0.6482], ["O", 0.2396, 0.3833, 0.9695], ["Nb", 0.5013, 0.6648, 0.852], ["Nb", 0.7007, 0.5451, 0.918], ["O", 0.928, 0.3311, 0.8376], ["O", 0.1312, 0.0509, 0.6711], ["O", 0.8382, 0.5358, 0.4656], ["O", 0.9359, 0.661, 0.7402], ["O", 0.8364, 0.8891, 0.8024], ["Si", 0.6535, 0.2552, 0.4708], ["Nb", 0.9183, 0.0301, 0.7818], ["O", 0.3237, 0.3652, 0.8921], ["O", 0.0273, 0.54, 0.4235], ["O", 0.7246, 0.7212, 0.9283]]}, "definitions": "The barrier for holes is the channel's valence edge less the insulator's, and that for electrons is the insulator's conduction edge less the channel's. By our own rule, the glass's valence edge passes over one filled level for every 20 anions, which in oxides usually puts it 0.2 to 0.7 eV under the highest, and with nitrogen can put it further. Its conduction edge passes over up to as many empty levels that are spread over fewer than ten atoms.", "notes_on_the_results": {"why_null": "Most of this design's stacks have no gap, so charge can cross their interfaces and pin the line-up. The mean barriers are left null, as are those of each stack with no gap."}, "run_times": ["r²SCAN and HSE06 on the channel's crystal in our DFT code (8 atoms): 26 s on 16 vCPUs (Intel Xeon).", "melt, quench and vibrations of the glass with PET-MAD, 6 runs (102 atoms): 1,927 to 2,257 s each on 4 vCPUs (AMD EPYC).", "r²SCAN relaxation of the glass in our DFT code, 6 runs (102 atoms): 293 to 1,144 s each on 16 vCPUs (AMD EPYC, Intel Xeon).", "levels of the glass in our DFT code, once with HSE06 and twice with dielectric-dependent PBE0, 6 runs (102 atoms): 356 to 1,213 s each on 16 vCPUs (AMD EPYC, Intel Xeon).", "melt and quench of the insulator on the channel with PET-MAD, 10 runs (223 atoms): 582 to 1,445 s each on 16 vCPUs (AMD EPYC, Intel Xeon).", "r²SCAN relaxation of the stack in our DFT code, 10 runs (223 atoms): 152 to 342 s each on 16 vCPUs (AMD EPYC, Intel Xeon)."]}